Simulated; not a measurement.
{"formula": "BiGeTe3", "space_group": "P-31m", "property": "point defect", "of": {"defect": "Ge vacancy"}, "method": {"name": "r²SCAN+rVV10 supercell at one k-point, searched from several starting structures in PBEsol, corrected for its size, and set against HSE06's band edges", "program": "VASP 6.6.1, with our DFT code for the band edges and the permittivity, and pydefect 0.10.1 for the correction"}, "notes": ["Two or more of the vacancy's holes can bond the anions around it in many ways, and the search began from few of those. In our tests on cations' vacancies a wider one lowered some states by over 1 eV, and changed the stable charges of 25 of 38, mostly by adding a positive one low in the gap. So at the charges that hold that many holes the energy may be too high, and a stable charge or a level may be missing or wrong. Whether a charge more positive than −3 is stable isn't known, since that turns on an energy that this method can't give.", "The remaining notes are on the crystal's structure and ground state.", "Without spin–orbit coupling, the gap in r²SCAN+rVV10 of a compound of Pb, Bi or Po can be far wider than the real one, as it is in PbTe and Bi₂Te₃.", "With spin–orbit coupling a gap in r²SCAN+rVV10 is usually too narrow, so it needn't be nearer the real one than the gap without."], "caution": "Some of these results are doubtful; see the notes after them.", "structure": {"cell": {"a": 7.359, "c": 7.258}, "sites": [["Bi", "2c", "1/3", "2/3", 0], ["Ge", "2e", 0, 0, 0.1661], ["Te", "6k", 0.3349, 0, 0.277]], "relaxed_in": "r²SCAN+rVV10", "starting_structure": "a calculated one, made by putting other elements into a structure from the Materials Project or the Crystallography Open Database and relaxing it with the learned potential PET-OMat"}, "values": {"host_band_gap_eV": 0.75, "stable_charges": null, "transition_levels": [{"charges": "-3/-4", "above_valence_band_eV": null, "below_conduction_band_eV": null}], "formation_energy_with_fermi_level_at_valence_band_top_eV": {"-3": null, "-4": 2.86}, "formation_energy_with_fermi_level_in_mid_gap_eV": null, "growth_for_these_energies": {"favours_the_defect": "most", "chemical_potentials_from_elements_at_0_K_eV": {"Ge": -0.28}, "in_equilibrium_with": ["elemental Te", "solid Bi₂Te₃ from the Materials Project"]}, "opposite_growth": {"chemical_potentials_from_elements_at_0_K_eV": {"Ge": 0.0}, "in_equilibrium_with": ["elemental Ge"], "adds_to_formation_energy_eV": 0.28}}, "ground_state": {"method": "r²SCAN+rVV10", "program": "our DFT code", "energy_above_hull_meV_per_atom": 0, "magnetic_order": "none"}, "notes_on_the_results": {"notes": ["Charges from +2 to −4 were calculated, in a supercell of 50 atoms whose images lie 10.3 Å apart. There, at one mean-value k-point, away from Γ, VASP relaxed 24 defect structures with PBEsol, and then, with r²SCAN+rVV10, the best at each charge that the defect held. A relaxation stops, often at its first step in the second functional, once it is predicted to gain under 4 meV more in the first or 8 meV in the second, and that gain is counted. One that runs out of steps may have up to 50 meV left. The size correction (after Kumagai and Oba) uses a static permittivity of 11 to 36 by axis, from our DFT code's perturbation theory with r²SCAN. That functional gives this crystal a direct gap of only 0.54 eV, so the permittivity is a rough one, from a coarse k-mesh that avoids the points of high symmetry.", "Aligned by the mean electrostatic potential, HSE06's valence-band top lies 0.13 eV below r²SCAN+rVV10's, and its conduction-band bottom 0.13 eV above r²SCAN+rVV10's, whose gap is 0.49 eV with the supercell's settings. Spin–orbit coupling is left out, and may narrow that gap by up to about 1 eV. Unless it is said below, a deep level stays put while those edges move, so its depth changes by that edge's shift.", "The level (−3/−4) isn't settled: at a charge of −3, its hole might trap itself in so polar a crystal, and no distortion that would trap it was calculated. Whatever that state's energy, the charges −2 and −4 cross 0.58 eV above the valence-band top and 0.17 eV below the conduction-band bottom.", "At a charge of 0, one Te atom nearby moves 1.6 Å towards the site, and then has 1 Ge at 2.65 Å and 1 Te at 2.80 Å. At a charge of +2, one Te atom nearby moves 2.3 Å, into the empty site, and then has 1 Ge at 2.67 Å and 2 Te at 2.79 to 2.86 Å. At a charge of −2, one Ge atom nearby moves 1.2 Å, to lie between two empty sites, and then has 6 Te at 2.77 to 2.90 Å. At a charge of −4, one Ge atom nearby moves 1.2 Å, to lie between two empty sites, and then has 6 Te at 2.98 Å.", "These further numbers aren't settled. States at a charge of −1 and −3 aren't counted, since a carrier might trap itself more deeply. If they are counted, then by r²SCAN+rVV10's own states, at +2, +1, 0, −1, −2, −3 and −4, the metastable (−1/−2) lies 0.05 eV above the valence-band top, (−2/−3) lies 0.25 eV below the conduction-band bottom and (−3/−4) lies 0.09 eV below the conduction-band bottom.", "These numbers aren't settled, and are only for information. The charges that came out stable are +2, 0, −2 and −4. With the Fermi level at the valence-band top, the formation energy came out at 1.24 eV at a charge of +2, 1.31 eV at +1, 1.34 eV at 0, 1.70 eV at −2 and 2.69 eV or less at −3. A bound isn't a run's energy, but that of the next charge with a weakly bound carrier added. Counted from the valence-band top, the runs put the level (+2/0) at 0.05 eV, the level (0/−2) at 0.18 eV and the level (−2/−4) at 0.58 eV. In mid-gap the formation energy came out at 0.95 eV.", "With the Fermi level less than 0.03 eV below the conduction-band bottom its energy is below zero, so it would form until it had pushed the Fermi level back.", "At a charge of +2 it has in effect become Te on Ge's site beside a vacancy of Te. No barrier to that change was calculated, so a plain vacancy may persist, with other levels. Only the nearest neighbours are listed, so longer bonds may be left out."], "on_the_method": {"known_error": "This sort of defect wasn't checked systematically, but donors' levels deeper than 0.1 eV were 0.4 eV from measured ones on average, and anion vacancies' 0.6 eV; formation energies were 0.5 eV off for Schottky and Frenkel pairs, nearly all in halides, and a like calculation of neutral oxygen vacancies was 0.8 eV off."}}, "run_times": {"this_property": ["Our DFT code, r²SCAN single point, 2 runs (10 atoms): 6 s (36 k-points) and 9 s (5×5×5 k-mesh) on 4 vCPUs (AMD EPYC).", "Our DFT code, r²SCAN single point with band energies (10 atoms, 81 k-points, bands at 66 k-points): 9 s on 16 vCPUs (AMD EPYC).", "Our DFT code, r²SCAN single point with band energies, 2 runs (10 atoms, 81 k-points): 10 s (bands at 22 k-points) and 10 s (bands at 21 k-points) on 4 vCPUs (AMD EPYC).", "Our DFT code, HSE06 single point with band energies (10 atoms, 4×4×4 k-mesh, bands at 1 k-point): 49 s on 16 vCPUs (AMD EPYC).", "Our DFT code, r²SCAN single point with band energies (10 atoms, 4×4×4 k-mesh, bands at 4 k-points): 7 s on 4 vCPUs (Intel Xeon Platinum 8488C).", "Our DFT code, r²SCAN DFPT permittivity and Born charges with their ground state (10 atoms, 3×3×3 k-mesh): 6.8 min on 4 vCPUs (Intel Xeon 6975P-C).", "Our DFT code, r²SCAN DFPT Γ-point phonons with their ground state (10 atoms, 3×3×3 k-mesh): 20 min on 4 vCPUs (AMD EPYC 9R45).", "pydefect, finite-size charge corrections, 26 runs: 2 to 3 s each on 4 vCPUs (AMD EPYC), summing to 61 s.", "Its runs, timed or not, include those on the perfect crystal, and any on an element, but not those behind its hull of competing phases."]}}